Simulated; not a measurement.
{"formula": "YCo4Si", "space_group": "P-6m2", "property": "magnetocrystalline anisotropy and orbital moments", "method": {"name": "r²SCAN with spin–orbit coupling, in the projected form, by second variation, summed by tetrahedra, without the spins' canting", "program": "dft", "known_error": "On 20 ferromagnetic metals in our tests, given their measured structures and orders, it had the measured easy direction for 16 and the anisotropy constant within a factor of two for 10, but another order can reverse its sign. r²SCAN has no unique form for spins that can tilt. On 60 random magnets with small cells, in the DFT code but with smearing, older PAW data and coarser k-meshes, the spin–orbit part in its multicollinear form, which we trust less, differed from the projected form's by a median of 21%, and had the other sign for 6."}, "notes": ["The anisotropy field is 2K/M, the magnetic hardness is √(K/μ₀M²), and the bound on the energy product is for a coercivity as large as that field.", "The anisotropy is for 0 K, and includes the dipolar energy. We haven't tested the orbital moments against measurements.", "An element's sites are numbered as they come in the structure.", "The remaining notes are on the crystal's structure and ground state.", "r²SCAN puts the magnetic metals Cr, Fe and Co too low in energy beside many of their compounds, so one that has been made can seem unstable, most of all where that element is among its competing phases.", "r²SCAN can give a metal moments that are too large, or that the real one lacks, and can choose the wrong order."], "structure": {"cell": {"a": 5.037, "c": 3.767}, "sites": [["Y", "1a", 0, 0, 0], ["Co", "1c", "1/3", "2/3", 0], ["Co", "3k", 0.5002, 0.4998, 0.5], ["Si", "1e", "2/3", "1/3", 0]], "relaxed_in": "r²SCAN", "starting_structure": "a calculated one from the Materials Project"}, "values": {"anisotropy_constant_MJ_per_m3": 0.88, "anisotropy_energy_meV_per_magnetic_atom": 0.11, "easy_axis": "c", "direction_is_clear_of_the_k_point_error": true, "anisotropy_field_T": 2.8, "magnetic_hardness_parameter": 1.33, "bound_on_the_energy_product_kJ_per_m3": 124, "spin_magnetisation_T": 0.79, "orbital_moments_μB": {"spins along c": {"Y": -0.021, "Co1": 0.11, "Co2": 0.082}, "spins along a": {"Y": -0.017, "Co1": 0.082, "Co2": 0.073}}}, "measured": ["Measured on YCo4Si (hexagonal CaCu5-type, P6/mmm): saturation moment per atom 0.4483 μB (powder, 5 K, SQUID magnetisation).", "Measured on YCo4Si (alloy, P6/mmm): saturation moment per atom 0.4491 μB (5 K, SQUID saturation magnetisation)."], "ground_state": {"method": "r²SCAN", "program": "dft", "energy_above_hull_meV_per_atom": 84, "magnetic_order": "ferromagnetic"}, "notes_on_the_results": {"notes": ["Spin–orbit coupling is added to the collinear state by second variation. In r²SCAN the spin moments within atomic spheres are Y −0.25, Co1 1.85, Co2 1.60 μB.", "The easy axis is c. Spins at right angles to it, along a, cost 0.113 meV per magnetic atom more, so K = 0.88 MJ/m³, to within about 0.09 from the k-points and how they are summed.", "In meV per magnetic atom, the energy along a less that along c is made of +0.125 from spin–orbit coupling in second variation with smearing, −0.020 from removing the smearing and +0.009 from the dipolar fields between the atoms (without a sample's shape). Half the change in each element's spin–orbit energy is Y +0.009, Co +0.114, Si +0.001. That splits what two elements cause together equally between them, and would add up to the first part if second order were exact.", "Orbital moments are means over a site's atoms, projected on orthogonalised (Löwdin) atomic orbitals, in second variation, and positive where parallel to the atom's spin.", "The dipolar part is summed over the spin density of the run without spin–orbit coupling. It leaves out each atom's field on itself, taking an atom to be all the points that lie nearest to it. With touching spheres as the atoms, it would be +0.010 meV per magnetic atom, in place of +0.009.", "In its projected form, r²SCAN sees the spin density only along the direction that is being tested, so a tilt of the spins away from that direction has no exchange field. Symmetry lets the spins cant when they lie along some of these directions. The projected form leaves out the energy of that canting, which can exceed the whole anisotropy, and reverse its sign.", "The finest k-mesh has 17,280 points. The directions' energies are summed on it by tetrahedra, which have no smearing but converge more slowly with the k-mesh. The density, the spin and orbital moments and the elements' shares have a Gaussian smearing of 0.1 eV. The PAW data and the cutoff, of 561 eV, are the defaults of the DFT code."]}, "run_times": {"this_property": ["r²SCAN single point (6 atoms, 640 k-points, spin-polarised): 15 s on 4 vCPUs (Intel Xeon).", "NumPy and SciPy, dipolar sum over the spin density: 2 s on 4 vCPUs (Intel Xeon).", "r²SCAN single point with force-theorem magnetic anisotropy, continued from the converged state, 2 runs (6 atoms, 640 k-points, spin-polarised): 2.1 min (5,120-point k-mesh for the non-self-consistent bands) and 4.1 min (17,280-point k-mesh for the non-self-consistent bands) on 4 vCPUs (Intel Xeon).", "Together these used 26 vCPU-minutes."]}}